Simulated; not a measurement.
{"property": "formation energy and charge levels of a defect in a 2D semiconductor or insulator", "host": "monolayer ZrSe₂ (1T)", "formula": "ZrSe2", "defect": "an interstitial of B inside the layer", "symbol": "B_i", "series": ["Interstitials in monolayer ZrSe₂, with what is put in changing", "Monolayers with B as an interstitial, with the host changing"], "method": "Plane-wave PAW DFT in our DFT code, on a free-standing monolayer that repeats only in its plane, with no symmetry and no vibrations. r²SCAN+rVV10 made 89 rough relaxations in a cell of 36 sites at one k-point, from different sites, remade bonds, random moves and net spins, and from the lowest neutral shapes among 120 relaxations in a learned potential. The search had no starts from the learned potential PET-MAD. In 3,051 other cases its starts gave a neutral form over 0.1 eV (4% of a typical gap) below the other first starts' in 1.0%, and such a form of another defect in 2.4%. That test covered only neutral states. r²SCAN+rVV10 relaxed the lowest few at each charge in the main cell of 108 sites at Γ, and HSE06, which has no dispersion here, relaxed the lowest few of those, and each charge's shape at the next. r²SCAN+rVV10 also tried HSE06's lowest. rev-vdW-DF2 relaxed only r²SCAN+rVV10's lowest, or failing that HSE06's. Each of these three functionals has its own lattice, which is held. Forces were brought under 0.025 eV/Å. The charges from −2 to +2 were tried. The screened hybrid is a single point on HSE06's structure. It is r²SCAN with a share of exact exchange that follows the sheet's calculated screening, from 7% at short range to 100% at long range. Spin–orbit coupling is only in the values that name it, which are single points with any moment along the normal. Each listed charge's lowest state in the main cell was tested by our DFT code's search for lower electronic states. A charged cell is corrected to a lone defect by our own form of the dielectric-slab correction (after Komsa and others, Phys. Rev. X 4, 031044), with r²SCAN+rVV10's static polarisabilities and the far atoms' potentials.", "lab_check_and_known_error": "This kind missed its lab check for levels, sites and ionisation energies, and passed it for the type of doping. The levels were measured by tunnelling in Mo and W dichalcogenides on substrates, while these sheets are free, and are themselves uncertain by 0.1 to 0.35 eV. With spin–orbit shifts added, HSE06's one-electron levels missed 21 measured depths by 0.30 eV on average (14% of the gap, against a mark of 10%), mostly by being shallower, and ordered 87% of clearly different pairs rightly. Its charge transition levels missed 12 by 0.29 eV (15%), the screened hybrid's by 0.27 (14%), and both ordered only 55% rightly. HSE06 had the measured type of doping in 24 of 26 cases, and the site, shape or spin in 10 of 14, some of them measured on thicker crystals, and two hosts' ionisation energies missed by 3% on average. Before doubtful measurements were set aside those were 25 of 29, 10 of 15 and, for three hosts, 6%. No formation energy was checked against a measurement. In r²SCAN+rVV10, and mostly in Mo and W dichalcogenides, a cell about twice as large moved formation energies and levels by 0.02 eV on average (under 1% of the mean energy or gap), though a shallow carrier's can move by 0.2. In that functional VASP repeated 49 formation energies to 0.02 eV on average (0.7% of their mean size), and 99 levels to under 0.01 eV (0.3% of the gap). In 59 cases from across this kind, a search with three times the starts found an HSE06 state that was over 0.1 eV lower (4% of a typical gap) at 10 of 195 charges, by up to 0.85 eV, though at none in a Mo or W dichalcogenide.", "definitions": "A defect counts as named while its guests stay near their sites and no other atom leaves its own by most of a bond. Other defects of the same atoms, such as swaps, weren't searched in full. Charge transition levels are thermodynamic, between the lowest shapes and spins found at each charge, and include the weakly screened energy of charging a sheet in vacuum. Of the band gaps, only the screened hybrid's and G₀W₀'s have that energy too, so a level just beyond another method's edge (a negative depth) can be inside a free sheet's gap. The screened hybrid's depths can be a few tenths of an eV too large, as its gap is mostly wider than G₀W₀'s and lacks spin–orbit coupling. A substrate or a dielectric would narrow the gap, and make donors and acceptors shallower. A carrier spreads over the cell if its mean weight on the outer half of the atoms is over 60% of that on all. A charge that is only such a carrier isn't counted, and a method that doesn't hold a charge has no value for its levels. A defect that is positive at mid-gap acts as a donor, and one that is negative as an acceptor, while a neutral one may still be a deep trap. There two charges are given where a level lies within 0.1 eV, and a neutral defect's spread carrier counts as given up. The screening length is 2π times the in-plane polarisability. One-electron levels are Kohn–Sham eigenvalues above that method's valence band, aligned by the far atoms with no charge correction. They're among the ten bands on either side of the last filled one, less those that spread over the cell. Without spin or spin–orbit coupling each holds two electrons. HSE06's solid reservoirs have r²SCAN+rVV10's cells, which are scaled to its own minimum unless they hold layers, chains or molecules. In a limit that is rich in one of the host's elements, the monolayer sets the other's, and no further compound is considered. A method in which the monolayer is unstable against its elements has no such limits. Heights count from the bent sheet, and nearest atoms are in Å from the defect's middle, with z along the normal. Moments are Hirshfeld's. A small v is a vacancy.", "notes": ["B_i(-1) is counted, in r²SCAN+rVV10 and the runs that start from it, with another shape. There: One B lies 1.16 Å from the sheet's middle plane, bridging two atoms, with 2 Se at 2.00 Å and 3 Zr at 2.31 and 2.46 (×2) Å. Of the host's atoms, these have drawn together: Zr–Zr from 3.79 to 3.33 Å. The sheet bends by 0.1 Å across the cell.", "The charge +3 wasn't tried, and may be stable too.", "In the screened hybrid the charge -2 is stable over less than 0.15 eV, which is within the method's error."], "host_values": {"lattice_constants_Å": {"HSE06": [3.792], "r²SCAN+rVV10": [3.793], "rev-vdW-DF2": [3.777]}, "bonds_in_HSE06_Å": {"Zr–Se": [2.69]}, "band_gap_eV": {"HSE06": 1.21, "screened hybrid": 1.82, "r²SCAN+rVV10": 0.84, "rev-vdW-DF2": 0.46, "r²SCAN+rVV10 with spin–orbit coupling": 0.69, "G₀W₀ from r²SCAN, on HSE06's structure": 1.74}, "valence_band_from_the_vacuum_eV": {"HSE06": -6.18, "screened hybrid": -6.5, "r²SCAN+rVV10": -5.99, "rev-vdW-DF2": -5.76, "r²SCAN+rVV10 with spin–orbit coupling": -5.83}, "static_screening_length_in_r²SCAN+rVV10_Å": 169.1, "carriers_trapped_by_the_perfect_sheet": {"about": "In the same cells and methods, the sheet with no defect was searched for a pair of holes or of electrons that traps itself, from joined atoms and broken bonds, and in HSE06 for a single carrier, from a few distortions. A positive depth means that they are lower trapped than in the band, and a negative one that the state is metastable. No barrier to trapping was calculated, and none of this was checked against a measurement.", "states": [{"carriers": "two holes", "structure_in_HSE06": "Of the host's atoms, these have drawn together: Se–Se from 3.79 to 2.39 Å. Of the host's atoms, these have drawn apart: Se–Zr from 2.69 to 3.69 Å (×2). The sheet bends by 0.3 Å across the cell.", "transition": "(+2/0)", "above_the_valence_band_eV": {"HSE06": -0.48, "screened hybrid": -0.25, "r²SCAN+rVV10": -0.73}}]}, "formation_energy_eV_per_formula_unit": {"HSE06": -4.71, "r²SCAN+rVV10": -4.49, "rev-vdW-DF2": -3.9}}, "formation_energy_when_neutral_eV": {"caution": "Some of these results are doubtful; see the notes after them.", "from α-B": {"HSE06": 2.55, "r²SCAN+rVV10": 2.49, "rev-vdW-DF2": 2.0}, "notes_on_the_results": {"caution": ["The defect overlaps its images, so this value depends on the cell's size. In r²SCAN+rVV10 it moves by +0.17 eV from Γ to the zone's boundary. In r²SCAN+rVV10 and rev-vdW-DF2 a carrier spreads over the cell, unlike in HSE06."]}}, "energy_released_as_the_free_neutral_atom_joins_the_sheet_eV": {"HSE06": 3.66, "r²SCAN+rVV10": 3.81, "rev-vdW-DF2": 4.19}, "charge_with_the_Fermi_level_at_mid_gap": {"HSE06": "+1", "screened hybrid": "+1", "r²SCAN+rVV10": "+1", "rev-vdW-DF2": "+1"}, "charges_stable_within_the_gap": {"HSE06": [2, 1, 0], "screened hybrid": [2, 1, 0, -1, -2]}, "charge_transition_levels": [{"transition": "(+2/+1)", "from_the_vacuum_eV": {"HSE06": -5.98, "screened hybrid": -6.02, "r²SCAN+rVV10": -6.0, "rev-vdW-DF2": -6.08, "r²SCAN+rVV10 with spin–orbit coupling": -5.99}, "above_the_valence_band_eV": {"HSE06": 0.2, "screened hybrid": 0.48, "r²SCAN+rVV10": -0.01, "rev-vdW-DF2": -0.32, "r²SCAN+rVV10 with spin–orbit coupling": -0.16}, "below_the_conduction_band_eV": {"HSE06": 1.01, "screened hybrid": 1.34, "r²SCAN+rVV10": 0.86, "rev-vdW-DF2": 0.77, "r²SCAN+rVV10 with spin–orbit coupling": 0.85}}, {"transition": "(+1/0)", "caution": "Some of these results are doubtful; see the notes after them.", "from_the_vacuum_eV": {"HSE06": -5.19, "screened hybrid": -5.23, "r²SCAN+rVV10": -5.31, "rev-vdW-DF2": -5.45, "r²SCAN+rVV10 with spin–orbit coupling": -5.3}, "above_the_valence_band_eV": {"HSE06": 0.99, "screened hybrid": 1.27, "r²SCAN+rVV10": 0.68, "rev-vdW-DF2": 0.31, "r²SCAN+rVV10 with spin–orbit coupling": 0.53}, "below_the_conduction_band_eV": {"HSE06": 0.22, "screened hybrid": 0.56, "r²SCAN+rVV10": 0.16, "rev-vdW-DF2": 0.15, "r²SCAN+rVV10 with spin–orbit coupling": 0.16}, "notes_on_the_results": {"caution": ["In r²SCAN+rVV10, rev-vdW-DF2 and r²SCAN+rVV10 with spin–orbit coupling a carrier spreads over the cell, unlike in HSE06."]}}, {"transition": "(0/-1)", "caution": "Some of these results are doubtful; see the notes after them.", "from_the_vacuum_eV": {"HSE06": -4.94, "screened hybrid": -4.93, "r²SCAN+rVV10": -4.89, "r²SCAN+rVV10 with spin–orbit coupling": -4.89}, "above_the_valence_band_eV": {"HSE06": 1.24, "screened hybrid": 1.57, "r²SCAN+rVV10": 1.1, "r²SCAN+rVV10 with spin–orbit coupling": 0.95}, "below_the_conduction_band_eV": {"HSE06": -0.04, "screened hybrid": 0.25, "r²SCAN+rVV10": -0.26, "r²SCAN+rVV10 with spin–orbit coupling": -0.26}, "notes_on_the_results": {"caution": ["In r²SCAN+rVV10 and r²SCAN+rVV10 with spin–orbit coupling a carrier spreads over the cell, unlike in HSE06. At the charge -1, r²SCAN+rVV10 has another shape or spin than HSE06, and rev-vdW-DF2 starts from that. At the charge -1 the carrier is lower when spread over the cell in r²SCAN+rVV10, where a higher state that holds it is counted."]}}, {"transition": "(-1/-2)", "caution": "Some of these results are doubtful; see the notes after them.", "from_the_vacuum_eV": {"HSE06": -4.59, "screened hybrid": -4.71}, "above_the_valence_band_eV": {"HSE06": 1.59, "screened hybrid": 1.79}, "below_the_conduction_band_eV": {"HSE06": -0.38, "screened hybrid": 0.04}, "notes_on_the_results": {"caution": ["The defect overlaps its images, so this value depends on the cell's size. At the charge -1, r²SCAN+rVV10 has another shape or spin than HSE06, and rev-vdW-DF2 starts from that. At the charge -1 the carrier is lower when spread over the cell in r²SCAN+rVV10, where a higher state that holds it is counted. At the charge -2 the carrier is lower when spread over the cell in HSE06, where a higher state that holds it is counted."]}}], "agreement_of_the_methods": "HSE06, r²SCAN+rVV10 and rev-vdW-DF2 agree on the sign of the formation energy from the elements, and span 0.55 eV, or 22% of the largest. HSE06, screened hybrid, r²SCAN+rVV10 and rev-vdW-DF2 agree on its charge at mid-gap. From the vacuum, the 4 functionals' (+2/+1) levels span 0.10 eV, or 8% of HSE06's gap. From the vacuum, the 4 functionals' (+1/0) levels span 0.26 eV, or 22% of HSE06's gap. From the vacuum, the 3 functionals' (0/-1) levels span 0.05 eV, or 4% of HSE06's gap. From the vacuum, the 2 functionals' (-1/-2) levels span 0.12 eV, or 10% of HSE06's gap.", "states": [{"charge": 2, "method": "HSE06", "net_spin_μB": 1, "structure": "One B lies 0.60 Å from the sheet's middle plane, with 3 Se at 2.00 (×2) and 2.02 Å and 3 Zr at 2.36 and 2.72 (×2) Å. The sheet bends by 0.2 Å across the cell.", "largest_moments_μB": ["B 0.16", "Zr 0.16", "Se 0.07", "Se 0.07", "Se 0.06", "Zr 0.06", "Zr 0.06"], "Bader_charges_e": ["B +0.29"], "one_electron_levels_in_the_gap_eV": {"HSE06": ["0.43: up, filled, 61% on Se, 26% on Zr, 13% on B", "1.03: down, empty, 46% on Se, 41% on Zr, 13% on B"], "r²SCAN+rVV10 with spin–orbit coupling": ["0.23: filled", "0.55: empty"]}, "charge_correction_eV": 1.66, "nearest_atoms": ["B 0.00 0.00 -0.51", "Se -1.68 -0.58 -1.41", "Se 1.68 -0.58 -1.42", "Se 0.00 0.55 1.43", "Zr 0.00 -2.11 0.55", "Zr 1.96 1.85 -0.10", "Zr -1.96 1.85 -0.10", "Se 0.00 2.87 -1.65", "Se 0.00 -3.87 -1.30"], "next_states_found": [{"higher_by_eV": {"HSE06": 0.02}, "net_spin_μB": 1, "structure": "One B lies 1.56 Å from the sheet's middle plane, in line with a site of Se on the sheet's far side along the normal, with 3 Se at 1.99 Å and 3 Zr at 2.77 Å. Of the host's atoms, these have drawn apart: Se–Zr from 2.69 to 3.15 Å. The sheet bends by 0.2 Å across the cell."}]}, {"charge": 1, "method": "HSE06", "net_spin_μB": 0, "structure": "One B lies 1.37 Å from the sheet's middle plane, in line with a site of Se on the sheet's far side along the normal, with 3 Se at 2.05 Å and 3 Zr at 2.54 Å. The sheet bends by 0.2 Å across the cell.", "Bader_charges_e": ["B +0.12"], "one_electron_levels_in_the_gap_eV": {"HSE06": [], "r²SCAN+rVV10 with spin–orbit coupling": []}, "charge_correction_eV": 0.41, "nearest_atoms": ["B 0.00 0.00 -1.20", "Se -1.74 -1.00 -1.60", "Se 1.74 -1.00 -1.60", "Se 0.00 2.01 -1.60", "Zr -1.76 1.02 0.32", "Zr 1.76 1.02 0.31", "Zr 0.00 -2.04 0.31", "Se 0.00 0.00 2.10"], "next_states_found": [{"higher_by_eV": {"HSE06": 0.03}, "net_spin_μB": 0, "structure": "One B lies 0.58 Å from the sheet's middle plane, with 3 Se at 2.04 (×2) and 2.06 Å and 3 Zr at 2.40 and 2.48 (×2) Å. The sheet bends by 0.2 Å across the cell."}]}, {"charge": 0, "method": "HSE06", "net_spin_μB": 1, "structure": "One B lies 1.40 Å from the sheet's middle plane, in line with a site of Se on the sheet's far side along the normal, with 3 Se at 2.05 Å and 3 Zr at 2.50 (×2) and 2.55 Å. Of the host's atoms, these have drawn together: Zr–Zr from 3.79 to 3.36 Å. The sheet bends by 0.2 Å across the cell.", "largest_moments_μB": ["Zr 0.27", "Zr 0.27", "Zr 0.07"], "Bader_charges_e": ["B +0.11"], "one_electron_levels_in_the_gap_eV": {"HSE06": ["0.79: up, filled, 66% on Zr, 33% on Se"], "r²SCAN+rVV10 with spin–orbit coupling": []}, "nearest_atoms": ["B 0.00 0.00 -1.24", "Se 1.75 -1.00 -1.59", "Se 0.00 2.02 -1.59", "Se -1.74 -1.00 -1.68", "Zr -0.06 -1.98 0.30", "Zr -1.74 0.94 0.30", "Zr 1.76 1.02 0.31", "Se 0.09 0.05 2.10"], "next_states_found": [{"higher_by_eV": {"HSE06": 0.01}, "net_spin_μB": 1, "structure": "One B lies 0.56 Å from the sheet's middle plane, with 3 Se at 2.05 Å and 3 Zr at 2.37 and 2.49 (×2) Å. The sheet bends by 0.2 Å across the cell."}]}, {"charge": -1, "method": "HSE06", "net_spin_μB": 0, "structure": "One B lies 0.55 Å from the sheet's middle plane, with 3 Se at 2.06 Å and 3 Zr at 2.33 and 2.49 (×2) Å. The sheet bends by 0.2 Å across the cell.", "Bader_charges_e": ["B -0.07"], "one_electron_levels_in_the_gap_eV": {"HSE06": ["0.14: filled, 70% on Se, 21% on Zr, 10% on B", "0.99: filled, 61% on Zr, 38% on Se"], "r²SCAN+rVV10 with spin–orbit coupling": ["0.34 (×2): filled"]}, "charge_correction_eV": 0.36, "nearest_atoms": ["B 0.00 0.00 -0.52", "Se -1.48 -1.11 -1.44", "Se 0.22 1.83 -1.44", "Se 0.37 -0.21 1.51", "Zr -1.86 1.07 0.41", "Zr 2.37 0.68 -0.21", "Zr 0.59 -2.40 -0.20", "Se 2.57 -1.49 -1.78", "Se -3.47 2.00 -1.41"], "next_states_found": [{"higher_by_eV": {"HSE06": 0.03}, "net_spin_μB": 0, "structure": "One B lies 1.14 Å from the sheet's middle plane, in a hollow, with 2 Se at 2.00 Å and 3 Zr at 2.28 and 2.45 (×2) Å. Of the host's atoms, these have drawn together: Zr–Zr from 3.79 to 3.30 Å. The sheet bends by 0.1 Å across the cell."}]}, {"charge": -2, "method": "HSE06", "net_spin_μB": 1, "structure": "One B lies 1.16 Å from the sheet's middle plane, with 2 Se at 1.99 Å and 3 Zr at 2.28 and 2.44 (×2) Å. Of the host's atoms, these have drawn together: Zr–Zr from 3.79 to 3.17 Å. The sheet bends by 0.2 Å across the cell.", "largest_moments_μB": ["Zr 0.28", "Zr 0.28", "Zr 0.05"], "Bader_charges_e": ["B -0.14"], "one_electron_levels_in_the_gap_eV": {"HSE06": ["0.51: up, filled, 44% on Zr, 38% on Se, 18% on B", "0.80: up, filled, 66% on Zr, 32% on Se", "0.53: down, filled, 45% on Zr, 38% on Se, 17% on B"]}, "charge_correction_eV": 1.62, "nearest_atoms": ["B 0.00 0.00 -1.13", "Se -1.52 -1.16 -1.66", "Se 0.25 1.90 -1.66", "Zr -1.50 0.87 0.34", "Zr 2.13 0.60 -0.11", "Zr 0.54 -2.14 -0.10", "Se 0.42 -0.25 1.85", "Se 2.58 -1.49 -1.82", "Se -3.40 1.96 -1.38"]}], "lowest_neutral_shapes_of_the_search": [{"method": "r²SCAN+rVV10, roughly, in the small cell", "above_the_lowest_eV": 0.0, "net_spin_μB": 1, "structure": "One B lies 0.56 Å from the sheet's middle plane, in a hollow, with 3 Se at 2.07 Å and 3 Zr at 2.35 and 2.49 (×2) Å."}, {"method": "r²SCAN+rVV10, roughly, in the small cell", "above_the_lowest_eV": 0.03, "net_spin_μB": 1, "structure": "One B lies 1.40 Å from the sheet's middle plane, in line with a site of Se on the sheet's far side along the normal, with 3 Se at 2.04, 2.07 and 2.09 Å and 3 Zr at 2.50, 2.52 and 2.57 Å. Of the host's atoms, these have drawn together: Zr–Zr from 3.79 to 3.40 Å."}, {"method": "r²SCAN+rVV10, roughly, in the small cell", "above_the_lowest_eV": 0.06, "net_spin_μB": 1, "structure": "One B lies 1.20 Å from the sheet's middle plane, bridging two atoms, with 2 Se at 1.99 Å and 3 Zr at 2.42 and 2.46 (×2) Å. Of the host's atoms, these have drawn together: Zr–Zr from 3.79 to 3.36 Å."}, {"method": "r²SCAN+rVV10, roughly, in the small cell", "above_the_lowest_eV": 0.34, "net_spin_μB": 1, "structure": "One B lies 1.39 Å from the sheet's middle plane, in a hollow, with 3 Se at 1.97 and 2.08 (×2) Å and 1 Zr at 2.26 Å. Of the host's atoms, these have drawn apart: Se–Zr from 2.69 to 3.71 Å. The sheet bends by 0.2 Å across the cell."}], "run_times": ["r²SCAN+rVV10 single point in our DFT code (36 atoms): 15 s on 4 vCPUs (AMD EPYC).", "r²SCAN+rVV10 rough relaxations of the search, up to eight in turn, in our DFT code, 16 runs (37 atoms): 59 to 1,707 s each on 4 vCPUs (AMD EPYC 9755).", "relaxations with a learned potential, and not DFT (37 atoms): 9 s on one shared H100.", "r²SCAN+rVV10 single point in our DFT code, 6 runs (108 to 109 atoms): 42 to 271 s each on 16 vCPUs (AMD EPYC, AMD EPYC 9755).", "r²SCAN+rVV10 relaxation in our DFT code, 12 runs (109 atoms): 197 to 564 s each on 16 vCPUs (AMD EPYC 9755).", "HSE06 single point in our DFT code (108 atoms): 16 s on one H200.", "HSE06 relaxation in our DFT code, 15 runs (109 atoms): 13 to 43 s each on one H100.", "HSE06 search for a lower electronic state in our DFT code, 9 runs (109 atoms): 39 to 80 s each on one H100.", "r²SCAN+rVV10 search for a lower electronic state in our DFT code, 6 runs (109 atoms): 439 to 1,189 s each on 16 vCPUs (AMD EPYC 9755).", "screened hybrid single point in our DFT code (108 atoms): 32 s on one H200.", "screened hybrid single point with a search for a lower electronic state in our DFT code, 5 runs (109 atoms): 55 to 123 s each on one H100.", "rev-vdW-DF2 single point in our DFT code (108 atoms): 57 s on 16 vCPUs (AMD EPYC).", "rev-vdW-DF2 relaxation with a search for a lower electronic state in our DFT code, 5 runs (109 atoms): 180 to 712 s each on 16 vCPUs (AMD EPYC 9755).", "r²SCAN+rVV10 spin–orbit single point in our DFT code (108 atoms): 15 s on one H200.", "r²SCAN+rVV10 spin–orbit single point with a search for a lower electronic state in our DFT code, 4 runs (109 atoms): 24 to 48 s each on one H100."]}